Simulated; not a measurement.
{"formula": "AgCuIn2S4", "space_group": "I-42m", "property": "point defect", "of": {"defect": "In on Cu's site"}, "method": {"name": "HSE06 supercell at one k-point, with the atoms held where r²SCAN left them after a search in PBEsol, and corrected for its size", "program": "VASP 6.6.1, with our DFT code for the band gap and the permittivities, and pydefect 0.10.1 for the correction"}, "notes": ["Only the nearest neighbours are listed, so longer bonds may be left out.", "A shallow level's depth isn't the hybrid's own, since the model takes its mass and permittivity from the study in r²SCAN.", "The remaining notes are on the crystal's structure and ground state.", "r²SCAN puts Cu's and Ag's filled d levels too high, so such a compound's gap is typically 0.6 to 1.1 eV too narrow, and can close."], "caution": "Some of these results are doubtful; see the notes after them.", "values": {"host_band_gap_eV": 1.08, "stable_charges": [2, 1, 0], "further_charges_may_be_stable": true, "transition_levels": [{"charges": "+2/+1", "above_valence_band_eV": 1.02, "below_conduction_band_eV": 0.06, "kind": "shallow donor"}, {"charges": "+1/0", "above_valence_band_eV": 1.07, "below_conduction_band_eV": 0.01, "kind": "shallow donor"}]}, "structure": {"cell": {"a": 5.681, "c": 11.296}, "sites": [["Ag", "2a", 0, 0, 0], ["Cu", "2b", 0, 0, 0.5], ["In", "4d", 0, 0.5, 0.25], ["S", "8i", 0.2316, 0.2316, 0.3803]], "relaxed_in": "r²SCAN", "starting_structure": "a calculated one from the Alexandria database"}, "ground_state": {"method": "r²SCAN", "program": "our DFT code", "energy_above_hull_meV_per_atom": 6, "magnetic_order": "none"}, "notes_on_the_results": {"notes": ["Charges from +2 to 0 were calculated, in a supercell of 48 atoms whose images lie 10.6 Å apart. There, at one mean-value k-point, away from Γ, VASP relaxed ten defect structures with PBEsol, and then, with r²SCAN, the best at each charge that the defect held. A relaxation stops, often at its first step in the second functional, once it is predicted to gain under 4 meV more in the first or 8 meV in the second, and that gain is counted. One that runs out of steps may have up to 50 meV left. The size correction (after Kumagai and Oba) uses a static permittivity of 9.9 to 11.2 by axis, from our DFT code's perturbation theory with r²SCAN. That functional gives this crystal a direct gap of only 0.31 eV, so the permittivity is a rough one, from a coarse k-mesh that avoids the points of high symmetry.", "VASP then ran HSE06 on two of the defect's structures and on the perfect cell, with the atoms held. Those are the states that were stable in r²SCAN or might become so, and the hybrid hasn't tested any other charge. The valence-band top is the perfect cell's highest level, moved by r²SCAN's step from its k-point to the true top, and the gap of 1.1 eV is HSE06's by our DFT code.", "As the Fermi level rises through the gap, the defect's charge goes from +2 to +1, then 0. (+2/+1) is shallow: no deeper state of its electron was found, and a hydrogen-like model with a calculated band mass of 0.12 free-electron masses binds it by roughly 0.058 eV. (+1/0) is shallow: no deeper state of its electron was found, and a hydrogen-like model with a calculated band mass of 0.12 free-electron masses binds it by roughly 0.014 eV. No negative state was found to be stable in the gap.", "Counting from the valence-band top, the study from r²SCAN's energies, in the same gap, has (+2/+1) shallow, about 0.058 eV from the conduction-band bottom by a hydrogen-like model; (+1/0) shallow, about 0.014 eV from the conduction-band bottom by a hydrogen-like model.", "At a charge of +2, it has 4 S at 2.48 Å, where Cu had 4 S at 2.30 Å.", "No run was made at a negative charge, since the search stops where PBEsol shows no level of the defect's own for more electrons, so such a state isn't ruled out."], "on_the_method": {"known_error": "This sort of defect wasn't checked systematically, but donors' levels deeper than 0.1 eV were 0.3 eV from measured ones on average, and anion vacancies' 0.5 eV."}}, "run_times": {"this_property": ["Our DFT code, r²SCAN single point (8 atoms, 75 k-points): 7 s on 4 vCPUs (AMD EPYC).", "Our DFT code, HSE06 single point (8 atoms, 75 k-points): 29 s on 16 vCPUs (AMD EPYC).", "Our DFT code, r²SCAN single point with band energies (8 atoms, 5×5×5 k-mesh, bands at 4 k-points): 8 s on 4 vCPUs (AMD EPYC).", "Our DFT code, r²SCAN DFPT permittivity and Born charges with their ground state (8 atoms, 75 k-points): 9.4 min on 4 vCPUs (AMD EPYC).", "Our DFT code, r²SCAN DFPT Γ-point phonons with their ground state (8 atoms, 75 k-points): 7.6 min on 16 vCPUs (AMD EPYC).", "pydefect, finite-size charge corrections, 10 runs: 1 to 4 s each on 4 vCPUs, summing to 25 s.", "Its runs, timed or not, include those on the perfect crystal, and the semilocal search for the defect's structures."]}}